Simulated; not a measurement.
{"formula": "C16H20Co3N14O12", "space_group": "P-1", "property": "effective masses", "method": {"name": "r²SCAN+rVV10 without spin–orbit coupling or phonons, as the bare bands' conductivity masses, averaged over each edge's carriers at 300 K", "program": "The DFT code and BoltzTraP2 26.3.1"}, "notes": ["A carrier's mass is the harmonic mean over directions.", "The distance to the next band is the least at one k-point, among the states within 0.1 eV of the edge.", "A density-of-states mass is that of one band with both spins which would hold as many carriers.", "The moments are held in their order, which a real crystal may have lost at 300 K. Another order, even of nearly the same energy, can halve or double a heavy mass.", "Values are capped at 50 mₑ. A heavier mass is only rough, and the interpolation's noise can make it far too light.", "Coordinates of k are in the reciprocal axes of the conventional cell.", "The remaining notes are on the crystal's structure and ground state.", "r²SCAN makes azides too stable beside N₂. So an azide can seem stable though the real one would release energy by giving off N₂.", "Without a U, the gap in r²SCAN+rVV10 of a compound with moments on an open d shell can be several times too narrow.", "r²SCAN+rVV10 can choose the wrong magnetic order, or give one to a crystal that really has none."], "caution": "Some of these results are doubtful; see the notes after them.", "structure": {"cell": {"a": 8.348, "b": 8.762, "c": 9.898, "alpha": 105.59, "beta": 112.79, "gamma": 94.14}, "sites": [["Co", "1a", 0, 0, 0], ["Co", "2i", 0.0063, 0.0506, 0.6671], ["C", "2i", 0.1834, 0.3051, 0.9873], ["C", "2i", 0.2479, 0.8735, 0.8506], ["C", "2i", 0.2818, 0.4773, 0.0541], ["C", "2i", 0.3073, 0.5447, 0.9509], ["C", "2i", 0.3454, 0.5723, 0.2088], ["C", "2i", 0.3904, 0.7689, 0.8789], ["C", "2i", 0.432, 0.7313, 0.2547], ["C", "2i", 0.4547, 0.7922, 0.1475], ["O", "2i", 0.0259, 0.4522, 0.2815], ["O", "2i", 0.114, 0.2509, 0.0623], ["O", "2i", 0.1533, 0.7838, 0.4034], ["O", "2i", 0.1788, 0.2297, 0.8583], ["O", "2i", 0.1826, 0.89, 0.7191], ["O", "2i", 0.2168, 0.9377, 0.9647], ["N", "2i", 0.1359, 0.0277, 0.2301], ["N", "2i", 0.1562, 0.1186, 0.5501], ["N", "2i", 0.1862, 0.2561, 0.5567], ["N", "2i", 0.2195, 0.3898, 0.5648], ["N", "2i", 0.291, 0.0893, 0.2935], ["N", "2i", 0.3908, 0.6984, 0.9976], ["N", "2i", 0.4389, 0.1484, 0.3515], ["H", "2i", 0.0617, 0.3803, 0.2084], ["H", "2i", 0.0778, 0.425, 0.3767], ["H", "2i", 0.1028, 0.6672, 0.3572], ["H", "2i", 0.2041, 0.8083, 0.5151], ["H", "2i", 0.2591, 0.4784, 0.8293], ["H", "2i", 0.3292, 0.523, 0.293], ["H", "2i", 0.3638, 0.672, 0.773], ["H", "2i", 0.4823, 0.8083, 0.3737], ["H", "2i", 0.4761, 0.0861, 0.8221], ["H", "2i", 0.5204, 0.8447, 0.9191]], "relaxed_in": "r²SCAN+rVV10", "starting_structure": "a measured one from the Crystallography Open Database"}, "values": {"electron_mass_mₑ": 17, "electron_masses_by_direction_mₑ": {"at 11° from the normal to the ac plane": 10, "at 12° from a": 16, "at 14° from the normal to the ab plane": 48}, "electron_mass_within_layers_mₑ": 16, "electron_density_of_states_mass_mₑ": 7.8, "effective_density_of_conduction_states_at_300_K_per_cm3": 5.5e+20, "conduction_bottom_at": "Γ", "distance_to_the_next_conduction_band_of_its_spin_eV": 0.04, "distance_to_the_conduction_bottom_of_the_other_spin_eV": 0.02, "hole_mass_mₑ": 18, "hole_masses_by_direction_mₑ": {"along c": 6.2, "at 25° from [111]": "over 50", "at 14° from [1−10]": "over 50"}, "hole_mass_within_layers_mₑ": 12, "hole_density_of_states_mass_mₑ": 8.9, "effective_density_of_valence_states_at_300_K_per_cm3": 6.6e+20, "valence_top_at": "zone-boundary point k = (0, 0.5, 0)", "distance_to_the_next_valence_band_of_its_spin_eV": 0.0, "distance_to_the_valence_top_of_the_other_spin_eV": 0.31}, "ground_state": {"method": "r²SCAN+rVV10", "program": "dft", "energy_above_hull_meV_per_atom": 257, "magnetic_order": "ferromagnetic", "kind_of_order_is_decided_in_this_method": false}, "notes_on_the_results": {"notes": ["Holes, whose edge lies at the zone-boundary point k = (0, 0.5, 0): 6.24 mₑ along c, 130 at 25° from [111] and 690 at 14° from [1−10], with a harmonic mean of 17.7. Within the layers the mass runs from 6.24 mₑ along c to 190 at 11° from the normal to the ac plane, with a harmonic mean of 12.1, or 11.1 with the heavier counted as 50. Their density-of-states mass, that of one band with both spins which would hold as many carriers as all their valleys do, is 8.86 mₑ. At the edge's own wavevector, the next band of its spin lies 0.15 eV lower. Among the states within 0.1 eV of the edge, that vertical distance falls to zero. The other spin's edge lies about 0.31 eV lower.", "HSE06 puts the conduction bottom at zone-boundary point k = (0, 0, 0.5), so the electrons' masses may differ from these.", "HSE06 puts the valence top at zone-boundary point k = (0.5, −0.5, 0), so the holes' masses may differ from these.", "The gap of these bands, 1.26 eV, is well under HSE06's, 2.72, but HSE06 can overstate the gaps of such compounds, so either may be the nearer.", "The remaining notes are on the crystal's structure and ground state.", "Its volume ends 6% smaller than in the measured structure from which it began. The calculation leaves out thermal and zero-point expansion.", "The magnetic order is undecided, since the lowest states are too close to rank with confidence."], "on_the_method": {"known_error": "We have no test on magnets or on bands as narrow as its electrons' and holes', whose masses depend strongly on the functional, and whose real carriers often hop as small polarons."}}, "run_times": {"this_property": ["r²SCAN+rVV10 single point with band energies, 5 runs (65 atoms, 96 k-points, spin-polarised): from 2.8 min (bands at 50 k-points) to 6.1 min (bands at 320 k-points) on 16 vCPUs (AMD EPYC), summing to 22 min.", "BoltzTraP2, band interpolation and Boltzmann transport (65 atoms, 15 bands, 268 irreducible k-points): 8 s on 4 vCPUs (AMD EPYC).", "Together these used 5.9 vCPU-hours."]}}